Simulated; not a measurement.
{"formula": "Cu3SeS", "space_group": "P6_3mc", "property": "Bader charges", "method": {"name": "r²SCAN, with Bader's analysis of the density", "program": "our DFT code", "known_error": "In our tests on over 100 crystals, our DFT code's and VASP's mean charges of an element differed by 0.01 e in the median, and by about 0.3 e at most, in perchlorates, where our DFT code's match a calculation with all the electrons."}, "notes": ["Sites are numbered by element in the order of the structure's list, and are given only where an element's atoms differ by 0.05 e or more.", "A Bader charge is not an oxidation state: in a salt it's usually smaller, and in an alloy it also counts how the atoms share the space.", "Our own script averages the atoms' charges, and gives any maximum of the density on a bond between two like atoms of a non-metal or metalloid to those atoms.", "Electrons between the atoms, as in an electride, count as an atom's unless the density has a maximum there."], "structure": {"cell": {"a": 3.84, "c": 13.228}, "sites": [["Cu", "2a", 0, 0, 0], ["Cu", "2b", "1/3", "2/3", 0.1253], ["Cu", "2b", "1/3", "2/3", 0.7864], ["Se", "2a", 0, 0, 0.2068], ["S", "2b", "1/3", "2/3", 0.9543]], "relaxed_in": "r²SCAN", "starting_structure": "a calculated one from the Alexandria database"}, "values": {"mean_charges_e": {"Cu": 0.51, "Se": -0.72, "S": -0.82}, "charges_of_unlike_sites_e": {"Cu1": 0.55, "Cu2": 0.47, "Cu3": 0.52}, "mean_basin_volumes_Å3": {"Cu": 13.3, "Se": 22.4, "S": 22.1}}, "ground_state": {"method": "r²SCAN", "program": "our DFT code", "energy_above_hull_meV_per_atom": 51, "magnetic_order": "none"}, "run_times": {"this_property": ["Our DFT code, r²SCAN single point with Bader charges (10 atoms, 676 k-points): 41 s on 4 vCPUs (AMD EPYC)."]}}